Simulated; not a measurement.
{"series": "Splitting the dimer of M(OEt)2, in the gas", "what_changes": "the central atom, M", "about": "These values are gathered from the members' own records, and the series may have further members that aren't given here. A pair of members is compared in the methods that have both. The methods disagree on it if two put it in opposite orders, each by more than any stated margin, and it's otherwise too close to tell if one is within that margin. Signs are counted likewise. A percentage is null where the mean size is within the margin. Agreement between methods doesn't show that they're right.", "quantities": [{"quantity": "the reaction's enthalpy at 298 K, in kJ/mol", "methods_and_checks": ["Single points, in Gaussian bases, on PBE0-D3(BJ) structures, with shared vibrational and spin–orbit terms. CCSD(T) is in a triple-zeta basis, with MP2's correction to quadruple zeta. A member may never have been made. The check that follows covers only the members that are marked as within it. On 20 measured enthalpies of splitting dimers (halides of Li, Na, K, Al, Ga, In, Sn and Fe, and Al2Me6), ωB97M-V is off by a mean of 5 kJ/mol (3.1%), and passes the marks that were set beforehand."], "members": [{"member": "Be(OEt)2", "note": "The dimer is bridged by 2 OEt.", "ωB97M-V": 235.7, "PBE0-D3(BJ)": 239.6, "r²SCAN-D4": 238.7, "ωB97M(2)": 237.7, "CCSD(T)": 244.3}, {"member": "Mg(OEt)2", "note": "The dimer is bridged by 2 OEt.", "ωB97M-V": 282.8, "PBE0-D3(BJ)": 286.0, "r²SCAN-D4": 287.1, "ωB97M(2)": 285.1, "CCSD(T)": 288.1}, {"member": "Ca(OEt)2", "note": "The dimer is bridged by 2 OEt.", "ωB97M-V": 241.2, "PBE0-D3(BJ)": 240.6, "r²SCAN-D4": 238.7, "ωB97M(2)": 243.3, "CCSD(T)": 252.2}, {"member": "Sr(OEt)2", "note": "The dimer is bridged by 3 OEt.", "ωB97M-V": 244.0, "PBE0-D3(BJ)": 234.7, "r²SCAN-D4": 239.0, "ωB97M(2)": 247.2, "CCSD(T)": 264.2}, {"member": "Ba(OEt)2", "note": "The dimer is bridged by 3 OEt.", "ωB97M-V": 212.9, "PBE0-D3(BJ)": 196.1, "r²SCAN-D4": 200.9, "ωB97M(2)": 213.0, "CCSD(T)": 215.5}, {"member": "Zn(OEt)2", "note": "The dimer is bridged by 2 OEt.", "ωB97M-V": 172.0, "PBE0-D3(BJ)": 165.0, "r²SCAN-D4": 163.3, "ωB97M(2)": 173.1, "CCSD(T)": 190.1}, {"member": "Cd(OEt)2", "note": "The dimer is bridged by 2 OEt.", "ωB97M-V": 161.9, "PBE0-D3(BJ)": 144.7, "r²SCAN-D4": 147.9, "ωB97M(2)": 159.6, "CCSD(T)": 160.1}, {"member": "Ge(OEt)2", "note": "The dimer is bridged by 2 OEt.", "ωB97M-V": 110.9, "PBE0-D3(BJ)": 105.4, "r²SCAN-D4": 104.9, "ωB97M(2)": 106.1, "CCSD(T)": 107.8}, {"member": "Sn(OEt)2", "note": "The dimer is bridged by 2 OEt.", "ωB97M-V": 175.9, "PBE0-D3(BJ)": 163.2, "r²SCAN-D4": 165.9, "ωB97M(2)": 170.8, "CCSD(T)": 174.3}, {"member": "Pb(OEt)2", "note": "The dimer is bridged by 2 OEt.", "ωB97M-V": 179.8, "PBE0-D3(BJ)": 169.2, "r²SCAN-D4": 170.0, "ωB97M(2)": 175.8, "CCSD(T)": 179.2}], "agreement": {"margin": 4.0, "all methods": {"on_each_member's_sign": {"agree": 10, "disagree": 0}, "on_each_pair's_order": {"agree": 39, "disagree": 3, "too_close_to_tell": 3}}, "PBE0-D3(BJ) against ωB97M-V": {"on_each_member's_sign": {"agree": 10, "disagree": 0}, "on_each_pair's_order": {"agree": 40, "disagree": 1, "too_close_to_tell": 4}, "mean_difference": -7.26, "mean_absolute_difference_as_percent_of_the_mean_size": 4.3, "mean_absolute_difference_in_changes_between_members_as_percent_of_their_mean_size": 15.2}, "r²SCAN-D4 against ωB97M-V": {"on_each_member's_sign": {"agree": 10, "disagree": 0}, "on_each_pair's_order": {"agree": 40, "disagree": 0, "too_close_to_tell": 5}, "mean_difference": -6.07, "mean_absolute_difference_as_percent_of_the_mean_size": 3.7, "mean_absolute_difference_in_changes_between_members_as_percent_of_their_mean_size": 12.1}, "ωB97M(2) against ωB97M-V": {"on_each_member's_sign": {"agree": 10, "disagree": 0}, "on_each_pair's_order": {"agree": 41, "disagree": 0, "too_close_to_tell": 4}, "mean_difference": -0.54, "mean_absolute_difference_as_percent_of_the_mean_size": 1.3, "mean_absolute_difference_in_changes_between_members_as_percent_of_their_mean_size": 6.3}, "CCSD(T) against ωB97M-V": {"on_each_member's_sign": {"agree": 10, "disagree": 0}, "on_each_pair's_order": {"agree": 41, "disagree": 1, "too_close_to_tell": 3}, "mean_difference": 5.87, "mean_absolute_difference_as_percent_of_the_mean_size": 3.6, "mean_absolute_difference_in_changes_between_members_as_percent_of_their_mean_size": 16.5}}}]}